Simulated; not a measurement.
{"formula": "PaTcO5", "space_group": "C2/c", "property": "orbital make-up of the electronic states", "method": {"name": "r²SCAN, with Löwdin's projections of the states", "program": "our DFT code", "known_error": "In our tests on 61 crystals, our DFT code and VASP agreed within 0.05 eV on a centre and 1 point on a share nine times in ten, but another choice of orbitals often changes a share by 10 to 60% of itself, and typically moves a centre by 0.1 eV, or by 0.3 for an early metal's d and 0.7 for a metal's p."}, "notes": ["Our DFT code projects the states on free atoms' orbitals, made orthogonal by Löwdin's method, and our own script averages over energy, so counts and shares are approximate.", "A shell's centre is the mean energy of the middle 80% of its filled states, over all its element's atoms, and its marks are the means around their 10% and 90% points. Its count includes its share of the bonds, so a formally empty shell has one too.", "What a shell has below the lowest energy that is counted, as in the 2s bands of N, O and F, is left out, so its count can be short.", "Energies are from the Fermi level, and states are counted down to −12 eV. A shell may have gaps between its marks, so its centre is a mean and needn't be a level. Weight in a distant band can pull a mark far out, and the centre too.", "In reality the 5f states of Pa are much changed by spin–orbit coupling and by correlation, which are left out, so their figures are only a rough guide.", "Densities of states are of both spins, and are converged to about 5%, except beside narrow peaks and in dips. Those at the Fermi level are averaged over about 0.1 eV, so beside a steep edge they take in its tail.", "The rest of the states lies in shells that aren't named, such as most elements' outer s, or in no orbital, as between the atoms. Most metals' empty p shells aren't projected on, so their neighbours' counts and shares take in part of that weight.", "The d shell of Pa is wide enough to take in part of the neighbours' states, so its weight in the filled states and at the Fermi level can be too high.", "The remaining notes are on the crystal's structure and ground state.", "Few compounds of Pa have been made, so a missing competing phase is likelier than usual.", "Without a U, r²SCAN can turn an insulating oxide or halide with moments into a metal.", "r²SCAN can give a metal moments that are too large, or that the real one lacks, and can choose the wrong order."], "structure": {"cell": {"a": 8.758, "b": 6.445, "c": 7.49, "beta": 115.13}, "sites": [["Pa", "4e", 0, 0.4561, 0.25], ["Tc", "4a", 0, 0, 0], ["O", "4e", 0, 0.0831, 0.25], ["O", "8f", 0.0123, 0.2995, 0.9676], ["O", "8f", 0.2407, 0.023, 0.6239]], "relaxed_in": "r²SCAN", "starting_structure": "a calculated one from the Alexandria database"}, "values": {"filled_shells": {"Pa 6d": {"electrons_per_atom": 1.5, "centre_eV": -4.54, "lower_mark_eV": -6.5, "upper_mark_eV": -2.3}, "Pa 5f": {"electrons_per_atom": 1.5, "centre_eV": -3.23, "lower_mark_eV": -5.2, "upper_mark_eV": -1.5}, "Tc 4d": {"electrons_per_atom": 4.5, "centre_eV": -4.46, "lower_mark_eV": -6.9, "upper_mark_eV": -0.4}, "O 2p": {"electrons_per_atom": 4.7, "centre_eV": -3.76, "lower_mark_eV": -6.2, "upper_mark_eV": -1.9}}, "states_at_the_fermi_level_per_eV_per_atom": 0.29, "mean_states_per_eV_per_atom_in_ranges_from_the_fermi_level": {"−1.5 to 0 eV": 0.19, "−0.3 to 0 eV": 0.28, "0 to 0.3 eV": 0.27, "0 to 1.5 eV": 0.27}, "shares_at_the_fermi_level_percent": {"Tc 4d": 51, "O 2p": 37, "Pa 5f": 6, "Pa 6d": 3, "the rest": 2}, "states_at_the_fermi_level_per_eV_per_atom_of_its_element": {"Pa 6d": 0.059, "Pa 5f": 0.13, "Tc 4d": 1.05, "O 2p": 0.15}}, "ground_state": {"method": "r²SCAN", "program": "our DFT code", "energy_above_hull_meV_per_atom": 46, "magnetic_order": "ferromagnetic"}, "notes_on_the_results": {"notes": ["Within 1.5 eV of the Fermi level the density of states, per eV and atom and averaged over about 0.1 eV, is highest (0.47) at −0.40 eV. It stays above half of that from −0.62 to +0.18 eV. Within 1.5 eV of the Fermi level it is lowest (0.026) at −1.30 eV."]}, "run_times": {"this_property": ["Our DFT code, r²SCAN single point with density of states (14 atoms, 294 k-points, 1,690-point k-mesh for the density of states, spin-polarised): 2.0 min on 16 vCPUs (Intel Xeon)."]}}